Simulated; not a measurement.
{"formula": "Y2Al", "space_group": "Cmcm", "property": "magnetic ground state among collinear orders", "method": {"name": "r²SCAN", "program": "dft", "known_error": "On metals with no moment on V to Ni or in an f shell in our tests, it told rightly whether a magnet has a net moment or is an antiferromagnet in 4 of 7, gave moments to 7 of 18 that have no magnetic order, and made weak magnets' moments several times too large. Its competing phases and elements may have used any of our builds. Put on one zero, their energies agreed within 0.13 meV per atom in nine of ten, but about one magnetic run in fifty ended in another state."}, "caution": "Some of these results are doubtful; see the notes after them.", "structure": {"cell": {"a": 3.754, "b": 16.453, "c": 5.173}, "sites": [["Y", "4c", 0, 0.0778, 0.25], ["Y", "4c", 0, 0.7748, 0.25], ["Al", "4c", 0, 0.4233, 0.25]], "relaxed_in": "r²SCAN", "starting_structure": "a calculated one from the Alexandria database"}, "values": {"magnetic_order": "none", "kind_of_order_is_decided_in_this_method": true, "net_moment_μB_per_formula_unit": 0.0}, "ground_state": {"method": "r²SCAN", "program": "dft", "energy_above_hull_meV_per_atom": 47}, "notes_on_the_results": {"notes": ["The crystal lies 47 meV per atom above another structure of this formula, one from the Materials Project in space group Pnma.", "No lower state came from starting with parallel or opposed spins."]}}